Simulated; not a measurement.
{"formula": "SrHfO3", "space_group": "Pnma", "property": "vacancy", "of": {"defect": "O vacancy", "site": ["O", "4c", 0.4848, 0.25, 0.5696], "charge": 0}, "method": {"name": "r²SCAN supercell, relaxed in a fixed cell", "program": "dft", "known_error": "In 25 pure metals the vacancy's energy was 0.3 eV from the measured one on average and up to 1.1 eV off, and O's in twelve oxides 0.8 eV and up to 1.9; no alloy or metallic compound was checked, and of magnetic compounds only two oxides, whose O vacancies were 0.3 and 0.9 eV too high."}, "notes": ["It is in a supercell of 80 atoms that repeats every 11.5 Å.", "In the compound the chemical potential of O is at most its element's, and wherever it is lower, the vacancy costs less by as much.", "Only the neutral defect was calculated, though in a crystal with a gap a charged one may cost less.", "An element's sites are numbered in the order in which the structure lists them.", "The values leave out spin–orbit coupling.", "The remaining notes are on the crystal's structure and ground state.", "The gap in r²SCAN is typically 20 to 30% too narrow, by our tests.", "With spin–orbit coupling a gap in r²SCAN is usually too narrow, so it needn't be nearer the real one than the gap without."], "values": {"formation_energy_with_its_atom_put_in_its_element_eV": 7.16, "the_same_with_no_atom_moved_eV": 7.2, "element_as": "O₂ molecules", "change_of_net_moment_muB": 0.0}, "structure": {"cell": {"a": 5.798, "b": 8.164, "c": 5.769}, "sites": [["Sr", "4c", 0.0264, 0.25, 0.4943], ["Hf", "4a", 0, 0, 0], ["O", "4c", 0.4848, 0.25, 0.5696], ["O", "8d", 0.2178, 0.5365, 0.7176]], "relaxed_in": "r²SCAN", "starting_structure": "a calculated one from the Materials Project"}, "ground_state": {"method": "r²SCAN", "program": "dft", "energy_above_hull_meV_per_atom": 0, "magnetic_order": "none"}, "notes_on_the_results": {"notes": ["Of the sites that DFT relaxed, the cheapest is O1.", "Relaxing moves the nearest atoms: 2 Hf by 0.01 Å inwards on average.", "The crystal's gap in r²SCAN is 4.78 eV, and the vacancy leaves 2.0 electrons in it, about 3.3 eV above the valence band.", "A learned potential (PET-OMat) gave DFT its first guesses, and found no other low minimum by pushing the atoms around this vacancy. Also relaxed: O2, at the same energy (its largest move is O's 0.06 Å and its highest filled level lies about 3.3 eV above the valence band)."]}, "run_times": {"this_property": ["The learned potential PET-OMat, relaxations of a supercell with a vacancy (79 atoms, 2 defect positions): 50 s on 16 vCPUs (AMD EPYC).", "r²SCAN relaxation in a fixed cell, 3 runs (8 k-points): from 95 s (80 atoms, 4 steps) to 8.9 min (79 atoms, 6 steps) on 16 vCPUs, summing to 19 min.", "r²SCAN single point, 8 runs (79 atoms): from 63 s (16 k-points) to 3.8 min (8 k-points, spin-polarised) on 16 vCPUs, summing to 16 min.", "r²SCAN single point, 2 runs (20 atoms): 9 s (32 k-points) and 11 s (64 k-points) on 4 vCPUs (AMD EPYC).", "Together these used 9.5 vCPU-hours.", "Its runs, timed or not, include those on the perfect crystal, but not any shared ones behind its element's energy."]}}